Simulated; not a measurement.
{"formula": "CsOsO3N", "space_group": "Pnma", "property": "orbital make-up of the electronic states", "method": {"name": "r²SCAN, with Löwdin's projections of the states", "program": "our DFT code", "known_error": "In our tests on 61 crystals, our DFT code and VASP agreed within 0.05 eV on a centre and 1 point on a share nine times in ten, but another choice of orbitals often changes a share by 10 to 60% of itself, and typically moves a centre by 0.1 eV, or by 0.3 for an early metal's d and 0.7 for a metal's p."}, "notes": ["Our DFT code projects the states on free atoms' orbitals, made orthogonal by Löwdin's method, and our own script averages over energy, so counts and shares are approximate.", "A shell's centre is the mean energy of the middle 80% of its filled states, over all its element's atoms, and its marks are the means around their 10% and 90% points. Its count includes its share of the bonds, so a formally empty shell has one too.", "What a shell has below the lowest energy that is counted, as in the 2s bands of N, O and F, is left out, so its count can be short.", "Energies are from the valence-band top, and states are counted down to −12 eV, or −17 for Cs 5p. A shell may have gaps between its marks, so its centre is a mean and needn't be a level. Weight in a distant band can pull a mark far out, and the centre too.", "The shares of the highest filled and the lowest empty state are means over any states that are degenerate with them. Those within 0.3 eV can differ, since a flatter band nearby can outweigh that state.", "The rest of the states lies in shells that aren't named, such as most elements' outer s, or in no orbital, as between the atoms. Most metals' empty p shells aren't projected on, so their neighbours' counts and shares take in part of that weight.", "The empty d shell of Cs isn't projected on, so the other atoms' shares take in part of that weight.", "These states are calculated without spin–orbit coupling, which would split Cs 5p and Os 5d.", "The remaining notes are on the crystal's structure and ground state.", "The gap in r²SCAN is typically 20 to 30% too narrow, by our tests."], "structure": {"cell": {"a": 8.431, "b": 7.274, "c": 8.076}, "sites": [["Cs", "4c", 0.1343, 0.25, 0.1568], ["Os", "4c", 0.1219, 0.25, 0.6601], ["O", "4c", 0.4655, 0.25, 0.9807], ["O", "8d", 0.12, 0.0537, 0.7837], ["N", "4c", 0.2918, 0.25, 0.5519]], "relaxed_in": "r²SCAN", "starting_structure": "a measured one from the Crystallography Open Database"}, "values": {"filled_shells": {"Cs 5p": {"electrons_per_atom": 6.0, "centre_eV": -5.64, "lower_mark_eV": -6.1, "upper_mark_eV": -4.5}, "Os 5d": {"electrons_per_atom": 4.7, "centre_eV": -4.86, "lower_mark_eV": -5.6, "upper_mark_eV": -3.9}, "O 2p": {"electrons_per_atom": 4.7, "centre_eV": -2.33, "lower_mark_eV": -5.2, "upper_mark_eV": -0.4}, "N 2p": {"electrons_per_atom": 3.6, "centre_eV": -1.37, "lower_mark_eV": -4.9, "upper_mark_eV": -0.1}}, "shares_within_0.3_eV_of_the_valence_band_top_percent": {"O 2p": 54, "N 2p": 41, "Os 5d": 3, "the rest": 2}, "shares_within_0.3_eV_of_the_conduction_band_bottom_percent": {"Os 5d": 39, "O 2p": 36, "N 2p": 19, "the rest": 5}, "shares_of_the_highest_filled_state_percent": {"O 2p": 52, "N 2p": 43, "Os 5d": 3, "the rest": 2}, "shares_of_the_lowest_empty_state_percent": {"Os 5d": 39, "O 2p": 33, "N 2p": 19, "the rest": 9}}, "ground_state": {"method": "r²SCAN", "program": "our DFT code", "energy_above_hull_meV_per_atom": 112, "magnetic_order": "none"}, "notes_on_the_results": {"notes": ["The highest energy at which Cs 5p holds most of the states is −5.56 eV, and the next band begins 0.25 eV above that."]}, "run_times": {"this_property": ["Our DFT code, r²SCAN single point with density of states (24 atoms, 36 k-points, 392-point k-mesh for the density of states): 36 s on 16 vCPUs (AMD EPYC)."]}}